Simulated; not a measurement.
{"formula": "AgZn2GaSe4", "space_group": "I-42m", "property": "infrared spectrum", "method": {"name": "r²SCAN, from the harmonic vibrations at Γ and the Born charges", "program": "dft", "known_error": "In our tests of r²SCAN on 200 measured infrared and Raman lines of 41 crystals, half of the frequencies were within 1.6% and nine in ten within 7%, soft ones worst, but no intensity was compared with a measurement."}, "notes": ["By symmetry, the optical modes are 2A1 + 2B1, seen in Raman spectra alone; 4B2 + 6E, seen in both Raman and infrared spectra; and A2, seen in neither.", "The lines are at their harmonic, transverse frequencies. Stability away from Γ wasn't calculated. Only some are described one by one, mostly the strongest. Intensities are areas, averaged over directions and for a mole of the formula as it's written. A relative one has the largest as 100. Brackets give the direction of the field that is absorbed. Only the main shares of the kinetic energy are given. A line with no motion named may still stretch bonds.", "The remaining notes are on the crystal's structure and ground state.", "r²SCAN puts Cu's and Ag's filled d levels too high, so such a compound's gap is typically 0.6 to 1.1 eV too narrow, and can close."], "caution": "The crystal's structure or ground state is in some doubt; see the notes after the results.", "values": {"infrared_active_lines": 10, "strongest_line_cm-1": 204, "its_intensity_km_per_mol": 515, "total_intensity_km_per_mol": 1370, "highest_polar_longitudinal_frequency_cm-1": 268, "lines": [{"frequency_cm-1": 46, "symmetry": "E (⊥ c)", "relative_intensity": 0, "raman_active": true, "kinetic_energy": "Ag 44%, Se 32%, Zn 23%"}, {"frequency_cm-1": 144, "symmetry": "E (⊥ c)", "relative_intensity": 15, "raman_active": true, "kinetic_energy": "Ag 34%, Se 34%, Zn 29%"}, {"frequency_cm-1": 162, "symmetry": "B2 (∥ c)", "relative_intensity": 14, "raman_active": true, "kinetic_energy": "Se 60%, Ag 20%, Ga 18%"}, {"frequency_cm-1": 189, "symmetry": "B2 (∥ c)", "relative_intensity": 39, "raman_active": true, "kinetic_energy": "Zn 75%, Se 22%", "motion": "stretches Zn–Se"}, {"frequency_cm-1": 204, "symmetry": "E (⊥ c)", "relative_intensity": 100, "raman_active": true, "kinetic_energy": "Se 55%, Zn 43%", "motion": "stretches Zn–Se"}, {"frequency_cm-1": 240, "symmetry": "E (⊥ c)", "relative_intensity": 60, "raman_active": true, "kinetic_energy": "Ga 52%, Se 48%", "motion": "stretches Ga–Se"}, {"frequency_cm-1": 249, "symmetry": "B2 (∥ c)", "relative_intensity": 36, "raman_active": true, "kinetic_energy": "Ga 52%, Se 48%", "motion": "stretches Ga–Se"}], "all_absorbing_lines_cm-1": [46, 62, 91, 144, 162, 189, 194, 204, 240, 249], "their_relative_intensities": [0, 0, 1, 15, 14, 39, 0, 100, 60, 36]}, "structure": {"cell": {"a": 5.824, "c": 11.213}, "sites": [["Ag", "2a", 0, 0, 0], ["Zn", "4d", 0, 0.5, 0.25], ["Ga", "2b", 0, 0, 0.5], ["Se", "8i", 0.2346, 0.2346, 0.3707]], "relaxed_in": "r²SCAN", "starting_structure": "a calculated one from the Materials Project"}, "ground_state": {"method": "r²SCAN", "program": "dft", "energy_above_hull_meV_per_atom": 9, "magnetic_order": "none"}, "notes_on_the_results": {"notes": ["The Born charges, as means over directions and each element's atoms, are 1.08 for Ag, 2.15 for Zn, 2.66 for Ga and −2.01 for Se.", "The remaining notes are on the crystal's structure and ground state.", "Learned potentials relaxed some other structures of this formula and put them higher, and DFT didn't calculate them, so one may still be lower."]}, "run_times": {"this_property": ["r²SCAN DFPT Γ-point phonons, permittivity and Born charges with their ground state (8 atoms, 147 k-points, 256-point k-mesh for the field's response in a reduced basis): 5.0 min on 16 vCPUs (AMD EPYC).", "r²SCAN DFPT permittivity and Born charges with their ground state (8 atoms, 432 k-points, 768-point k-mesh for the field's response in a reduced basis): 14 min on 16 vCPUs (AMD EPYC).", "Together these used 5.1 vCPU-hours."]}}